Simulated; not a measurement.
{"formula": "BaInTaO5", "space_group": "C2/c", "property": "relaxed structure and formation energy", "method": {"name": "r²SCAN", "program": "dft", "known_error": "On oxides and halides in our tests, it missed measured formation enthalpies by 0.07 eV per atom and volumes by 1% on average. Its competing phases and elements may have used any of our builds. Put on one zero, their energies agreed within 0.13 meV per atom in nine of ten, but about one magnetic run in fifty ended in another state."}, "notes": ["The values with spin–orbit coupling rest on a further run, with no atom moved. All the others leave it out.", "The hull is built from a list of measured and predicted phases of these elements, in the same method. Most of those were relaxed by a learned potential and then loosely by DFT, which in a few left the potential's cell as it was.", "In our tests the cohesive energies of 22 transition metals missed by 0.4 eV per atom on average, and a compound carries its elements' errors in proportion.", "A label such as O1 counts that element's sites, in the structure's order.", "The formation energy is relative to bcc Ba, tetragonal In, bcc Ta and O₂ molecules.", "Our list of phases has no other structure of this formula, so none was compared.", "In a wide-gap oxide of Ti, V, Nb, Ta, Mo or W, the gap in r²SCAN is typically 0 to 15% below the measured edge of absorption, by our tests."], "caution": "Some of these results are doubtful; see the notes after them.", "structure": {"cell": {"a": 7.218, "b": 9.798, "c": 7.71, "beta": 113.15}, "sites": [["Ba", "4e", 0, 0.3272, 0.25], ["In", "4e", 0, 0.691, 0.25], ["Ta", "4a", 0, 0, 0], ["O", "4e", 0, 0.0471, 0.25], ["O", "8f", 0.0939, 0.1907, 0.5827], ["O", "8f", 0.2143, 0.4416, 0.9186]], "relaxed_in": "r²SCAN", "before_relaxation": {"source": "a guess, made by putting other elements into a known structure and scaling its cell", "space_group": "C2/c", "cell": {"a": 7.327, "b": 9.725, "c": 7.905, "beta": 114.54}, "sites": [["Ba", "4e", 0, 0.3286, 0.25], ["In", "4e", 0, 0.6861, 0.25], ["Ta", "4a", 0, 0, 0], ["O", "4e", 0, 0.0603, 0.25], ["O", "8f", 0.094, 0.2017, 0.5986], ["O", "8f", 0.2012, 0.4421, 0.9095]]}}, "values": {"formation_energy_eV_per_atom": -2.762, "energy_above_hull_meV_per_atom": 96, "cohesive_energy_eV_per_atom": 6.09, "band_gap_eV": 3.23, "gap_is_direct": true, "least_direct_gap_eV": 3.23, "density_g_per_cm3": 6.8, "volume_Å3_per_atom": 15.67, "magnetic_order": "none", "formation_energy_with_spin_orbit_eV_per_atom": -2.76, "band_gap_with_spin_orbit_eV": 3.23, "least_direct_gap_with_spin_orbit_eV": 3.23, "dimensions_of_bonding": 3, "is_polar": false, "nearest_neighbours_Å": {"Ta–O": 1.98, "In–O": 2.04, "Ba–O": 2.7}, "neighbours": {"Ba": "9 O (7 at 2.70 to 2.76 and 2 at 3.65 Å) and 1 In at 3.56 Å [2 more O at 3.87 Å]", "In": "4 O (2 at 2.04 and 2 at 2.05 Å) [InO₄ tetrahedron, angles 101 to 114°]", "Ta": "6 O (2 at 1.98, 2 at 1.99 and 2 at 2.00 Å) [TaO₆ octahedron]", "O1": "2 Ta at 1.98 Å (153° apart) and 1 Ba at 2.74 Å", "O2": "1 Ta at 2.00 Å, 1 In at 2.04 Å (Ta–O–In 125°) and 2 Ba at 2.70 and 2.73 Å", "O3": "1 Ta at 1.99 Å, 1 In at 2.05 Å (Ta–O–In 144°) and 2 Ba at 2.76 and 3.65 Å"}, "shortest_distances_of_other_pairs_Å": {"In–Ta": 3.59, "Ba–Ta": 3.74, "Ta–Ta": 3.86}, "lowest_mixture_of_other_formulas": [{"formula": "Ba2InTaO6", "space_group": "Fm-3m", "share_of_atoms": 0.417, "formation_energy_eV_per_atom": -2.98, "structure_is_from": "the Materials Project"}, {"formula": "BaTa2O6", "space_group": "Pbam", "share_of_atoms": 0.375, "formation_energy_eV_per_atom": -3.283, "structure_is_by_analogy": true}, {"formula": "In2O3", "space_group": "Ia-3", "share_of_atoms": 0.208, "formation_energy_eV_per_atom": -1.851, "structure_is_from": "the Materials Project"}], "energy_above_that_mixture_meV_per_atom": 96}, "notes_on_the_results": {"notes": ["DFT reaches this structure both by itself and after a learned potential has taken the relaxation's first steps. No distortion of lower symmetry was looked for, except any that an order of spins or orbitals brings, so the crystal may be unstable against one.", "In a separate calculation of its elastic constants at 0 K, a strain lowered the structure's energy, so it came out mechanically unstable. These values are for it undistorted.", "Through its 9 O, Ba shares edges with 4 Ba, 3 In and 4 Ta, and corners with 2 In and 2 Ta. Through its 4 O, In shares edges with 3 Ba, and corners with 2 Ba and 4 Ta. Through its 6 O, Ta shares edges with 4 Ba, and corners with 2 Ba, 4 In and 2 Ta (Ta–O–Ta 153°).", "No moments survive from a start with parallel spins.", "The band gap is direct, at Γ. The valence bands are as high at a point near k = (0.24, 0.05, −0.1), to within 0.01 eV. Here k is in the reciprocal axes of the conventional cell."]}, "run_times": {"relaxation_and_ground_state": ["The learned potential PET-MAD, first guess at the structure, which DFT may not use (16 atoms): 21 s on 4 vCPUs (AMD EPYC).", "r²SCAN single point, 3 runs (16 atoms): from 10 s (24 k-points) to 22 s (45 k-points, spin-polarised) on 4 vCPUs (AMD EPYC), summing to 54 s.", "r²SCAN single point (16 atoms, 180 k-points): 13 s on 16 vCPUs (AMD EPYC).", "r²SCAN relaxation (16 atoms, 45 k-points, 5 steps): 14 s on 16 vCPUs (AMD EPYC).", "r²SCAN relaxation (16 atoms, 24 k-points, 6 steps): 17 s on 4 vCPUs (AMD EPYC).", "r²SCAN single point with band energies (16 atoms, 45 k-points, bands at 106 k-points): 13 s on 16 vCPUs (AMD EPYC).", "r²SCAN single point with band energies (16 atoms, 45 k-points, bands at 15 k-points): 18 s on 4 vCPUs (AMD EPYC).", "r²SCAN+SOC single point with band energies (16 atoms, 24 k-points, bands at 11 k-points): 12 s on 16 vCPUs (AMD EPYC).", "Together these used 21 vCPU-minutes."]}}